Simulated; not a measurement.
{"material": "perovskite BaTiO₃ with 2 interstitial H and 1 Ba vacancy in 8 formula units, in the lowest arrangement found, stress-free", "wanted": "its permittivity, soft modes and gap, as a capacitor's dielectric", "series": ["perovskite ATiO₃ with 2 interstitial H and 1 A vacancy in 8 formula units, in the lowest arrangement found, stress-free: A changes", "perovskite BaMO₃ with 2 interstitial H and 1 Ba vacancy in 8 formula units, in the lowest arrangement found, stress-free: M changes"], "method": "Plane-wave PAW DFT in VASP 6.6.1 (a patched build, r10), at 0 K and without spin, in a neutral periodic cell, Ba₇Ti₈H₂O₂₄. It has a cutoff of 600 eV, mostly the GW potentials, a correction for Pulay stress, and 8 k-points, moved a quarter of a step off Γ. The learned potential PET-MAD relaxed all 144 distinct arrangements of the added and missing atoms. It then searched for distortions from 222 shaken starts, and PBEsol relaxed its lowest 6 minima and went on from the lowest. The arrangements had two searches, of which the second and longer favoured symmetric ones, and replaced the first only if PBEsol put it 3 meV per formula unit lower. Each functional relaxed the atoms and the lattice itself, and went on downhill wherever a vibration at Γ was unstable, alone or with a strain, whose stiffness was taken from the learned potential. So only distortions with this cell's period were tried. PBEsol then relaxed the cell again from forms in which some or all of its oppositely polarised chains of octahedra were made parallel. None ended in another form of this phase that was clearly lower. Force constants are by central differences: along all 120 directions in PBEsol, and along the soft and polar ones (19 in r²SCAN+rVV10 and 26 in the LDA) in the others, with PBEsol's between the rest. Optical permittivities and Born charges are by perturbation theory, which VASP doesn't have for meta-GGAs. So each permittivity that is labelled r²SCAN+rVV10 has that functional's structure and forces, but PBEsol's optical part and Born charges on that structure. For fields of 1 MV/cm, the atoms are relaxed at fixed strain under the field's forces on their zero-field Born charges, with the symmetry that the field leaves. Gaps are on a finer mesh through Γ. A hybrid's is for the r²SCAN+rVV10 structure, as PBEsol's gap there plus the hybrid's change from it on a coarse mesh. The dielectric-dependent hybrid is PBE0 with its share of exact exchange set to 1 over PBEsol's mean optical permittivity there.", "definitions": "Permittivities are relative and at fixed strain, for one domain with classical ions at 0 K, and have no part from moving walls, hopping defects or carriers. a, b and c are the conventional axes of the ideal perovskite structure, as this cell deforms them. Where it shears them, values along a, b and c are along the three perpendicular directions that lie nearest to them. A mean is a third of the trace. A numerical range is for every force constant being 0.1 eV/Å² stiffer or softer, and a permittivity is given as over a value where a direction that carries a dipole is too flat to resolve. The permittivity between two fields is the change in electric displacement over the change in field, each applied to the relaxed cell. An axis's soft mode is the lowest transverse vibration that gives at least a tenth of the ions' permittivity along it, or else the one that gives most. Where several give about a tenth, a slight change in the forces can change which that is. A negative frequency is an imaginary one. A polar distortion is one that allows a polarisation which the ions on their ideal sites wouldn't, and may be only a dopant's off-centring. Shifts are from the nearest ideal sites, less the anions' mean shift. Their polarisation has no part from the electrons, and includes that of the atoms that move around a dopant or vacancy, which isn't ferroelectricity. Space groups hold within 0.012 Å, and coordinations are Hoppe's effective ones. A cell's framework is the bonds of the cations on Ti's sites, up to 1.3 times each one's mean length. The cell counts as its phase while it keeps most of the ideal framework's bonds, gains few others, and keeps roughly its shape, so it may be tilted, distorted, or rebuilt around a dopant.", "known_errors": ["Against measurements, where the first method is judged by marks that were set beforehand. In these checks alone, a cell with any polar distortion counts as having a 1/ε of 0, since none of the measured crystals is ferroelectric.", "1/ε of titanates and KTaO₃ at room temperature, in r²SCAN+rVV10, PBEsol and the LDA: 5 values are off by a mean 46%, 61% and 32%, or with signs −43%, −61% and −12% (mark 20%). That misses. Scored again afterwards, with each polar cell's own permittivity: 5 values are off by a mean 36%, 42% and 32%, or with signs −33%, −41% and −12%.", "1/ε of rutile, titanates and BaZrO₃ under 50 K, in r²SCAN+rVV10, PBEsol and the LDA: 6 values are off by a mean 32%, 49% and 31%, or with signs −27%, −49% and −2.7% (mark 20%). That misses.", "1/ε between undoped oxides or their axes, in r²SCAN+rVV10, PBEsol and the LDA: 20 changes are off by 23%, 24% and 26% of their mean size (mark 50%); the sign is right in 20, 20 and 20 of 20 (mark 80%). That passes. Scored again afterwards, with each polar cell's own permittivity: 20 changes are off by 24%, 26% and 26% of their mean size; the sign is right in 20, 19 and 20 of 20.", "1/ε with doping or alloying, in rutile, perovskites and MgO, where Al in rutile has only a sign, in r²SCAN+rVV10, PBEsol and the LDA: 7 changes are off by 132%, 122% and 136% of their mean size (mark 50%); the sign is right in 8, 5 and 7 of 10 (mark 80%). That misses. Scored again afterwards, with each polar cell's own permittivity: 7 changes are off by 62%, 72% and 63% of their mean size; the sign is right in 8, 6 and 7 of 10.", "Whether a crystal, alloy or strained film is ferroelectric when cold, in r²SCAN+rVV10, PBEsol and the LDA: it's right in 17, 15 and 17 of 19 (mark 80%). That passes.", "SrTiO₃'s permittivity between ±1 MV/cm at room temperature, from a fit that is probably extrapolated, and which of two directions in rutile a field lowers more, in r²SCAN+rVV10, PBEsol and the LDA: 1 value is off by 39%, 54% and 17%, or with signs 39%, 54% and 17% (mark 30%); the sign is right in 1, 1 and 1 of 1 (mark 100%). That misses.", "Undoped oxides' soft modes at room temperature, in r²SCAN+rVV10, PBEsol and the LDA: 11 values are off by a mean 17%, 27% and 15%, or with signs −14%, −27% and −9% (mark 15%). That misses.", "Undoped oxides' lattice constants at room temperature, in r²SCAN+rVV10, PBEsol and the LDA: 12 values are off by a mean 0.2%, 0.3% and 1.2%, or with signs −0.2%, −0.3% and −1.2% (mark 0.5%). That passes.", "Undoped oxides' optical permittivity, which for the first method is PBEsol's on its structure, in r²SCAN+rVV10, PBEsol and the LDA: 7 values are off by a mean 15%, 16% and 15%, or with signs 15%, 16% and 15% (mark 10%). That misses.", "Undoped oxides' gaps, mostly optical ones, in HSE06, the dielectric-dependent hybrid, r²SCAN+rVV10, PBEsol and the LDA: 18 values are off by a mean 8%, 6%, 29%, 42% and 40%, or with signs −2.6%, 3.0%, −29%, −42% and −40% (mark 10%); 11 changes are off by 38%, 20%, 38%, 48% and 43% of their mean size (mark 50%); the sign is right in 10, 11, 10, 9 and 10 of 11 (mark 80%). That passes.", "A ferroelectric cell's permittivity is that of one frozen domain. So a dopant or strain that makes it more polar can lower it here, and yet raise it at room temperature, by bringing the Curie point nearer. No such permittivity has a check against measurements.", "A finer k-mesh moved a soft mode's force constant by up to 0.1 eV/Å² in rutile, anatase and SrTiO₃, which is about 3% of a permittivity of 100, and 30% of one of 1,000. Equivalent axes can differ by as much. Four cases were repeated whole on finer meshes, which moved their gaps by under 1%.", "In the first 63 repeats in Quantum ESPRESSO, with other potentials, PBEsol's 1/ε differed by a median 3%. Soft crystals differed more: KTaO₃'s permittivity was about 330 here and 2,500 there, and BaO's 109 and 75.", "A doped cell is one arrangement, and not an average over them. So the arrangement, and the cell's shape, can decide the sign of a change, and of a trend with the share.", "The learned potential slightly favours polar forms. Of the first 135 cells that were searched again from another seed, two ended lower, by 1 and 4 meV per formula unit. "], "doubts": ["Some of these results are doubtful; see the notes after them."], "static_permittivity_along_a_b_c": {"r²SCAN+rVV10": [106, 27.4, 29.6], "PBEsol": [106, 30.2, 32.7], "LDA": [95.7, 35.0, 39.2]}, "mean_static_permittivity": {"r²SCAN+rVV10": 54.5, "PBEsol": 56.2, "LDA": 56.6}, "principal_static_permittivities": {"r²SCAN+rVV10": [24.3, 32.5, 107], "PBEsol": [26.9, 35.7, 106], "LDA": [31.1, 42.8, 96.0]}, "optical_permittivity_along_a_b_c": {"PBEsol on the r²SCAN+rVV10 structure": [5.89, 5.42, 5.48], "PBEsol": [5.95, 5.47, 5.53], "LDA": [6.15, 5.68, 5.73]}, "along a (the most polarisable axis in PBEsol)": {"static_permittivity's_numerical_range": {"r²SCAN+rVV10": [98.3, 116], "PBEsol": [98.8, 115], "LDA": [91.8, 100]}, "permittivity_between_fields_of_±1_MV_per_cm": {"r²SCAN+rVV10": 76.9, "PBEsol": 84.6, "LDA": 129}, "polarisation_gained_in_each_field_uC_per_cm2": {"r²SCAN+rVV10": [7.49, 5.95], "PBEsol": [8.29, 6.52], "LDA": [15.74, 6.98]}, "energy_stored_in_each_field_J_per_cm3": {"r²SCAN+rVV10": [3.32, 2.63], "PBEsol": [4.01, 2.96], "LDA": [4.43, 3.28]}}, "soft_mode_along_a_b_c_per_cm": {"r²SCAN+rVV10": [78, 274, 274], "PBEsol": [78, 264, 309], "LDA": [119, 252, 245]}, "its_share_of_the_ions'_permittivity": {"r²SCAN+rVV10": [0.48, 0.2, 0.17], "PBEsol": [0.26, 0.13, 0.1], "LDA": [0.24, 0.16, 0.27]}, "the_cell's_lowest_and_highest_optical_vibration_per_cm": {"PBEsol": [78, 3575]}, "gap_eV": {"r²SCAN+rVV10": 2.58, "PBEsol": 2.19, "LDA": 2.09, "HSE06": 3.72, "dielectric-dependent hybrid": 3.82}, "dielectric-dependent_hybrid's_share_of_exact_exchange": 0.179, "space_group": {"r²SCAN+rVV10": "P1, with a polar distortion", "PBEsol": "P1, with a polar distortion", "LDA": "P1, with a polar distortion"}, "a_b_c_A": {"r²SCAN+rVV10": [3.954, 4.042, 4.024], "PBEsol": [3.942, 4.027, 4.009], "LDA": [3.91, 3.977, 3.964]}, "angles_deg": {"r²SCAN+rVV10": [89.8, 90.0, 89.9], "PBEsol": [89.8, 90.0, 89.8], "LDA": [89.9, 90.0, 89.9]}, "volume_per_formula_unit_A3": {"r²SCAN+rVV10": 64.31, "PBEsol": 63.64, "LDA": 61.63}, "mean_polar_shift_of_Ti_along_a_b_c_A": {"r²SCAN+rVV10": [-0.031, -0.125, -0.115], "PBEsol": [-0.029, -0.122, -0.112], "LDA": [-0.021, -0.104, -0.096]}, "polarisation_of_the_ions'_shifts_by_formal_charges_uC_per_cm2": {"r²SCAN+rVV10": 18.1, "PBEsol": 18.0, "LDA": 15.1}, "mean_angle_at_the_anions_that_join_octahedra_deg": {"r²SCAN+rVV10": 171.4, "PBEsol": 171.4, "LDA": 172.3}, "what_explains_them_in_r²SCAN+rVV10": {"by_element": {"Ba": {"mean_bond_A": 2.826, "shortest_bond_A": 2.701, "coordination": 11.8, "largest_shift_A": 0.15, "mean_PBEsol_born_charge_along_a_b_c_e": [2.71, 2.81, 2.8]}, "Ti": {"mean_bond_A": 1.933, "shortest_bond_A": 1.818, "coordination": 4.9, "largest_shift_A": 0.27, "mean_PBEsol_born_charge_along_a_b_c_e": [6.52, 5.63, 5.73]}, "O": {"largest_shift_A": 0.22, "mean_PBEsol_born_charge_along_a_b_c_e": [-3.0, -2.73, -2.76]}, "H": {"mean_bond_A": 0.97, "shortest_bond_A": 0.97, "coordination": 1.0, "largest_shift_A": 0.82, "mean_PBEsol_born_charge_along_a_b_c_e": [0.38, 0.47, 0.45]}}, "framework's_bonds": {"ideal": 48, "lost": 0, "new": 0}, "valence_edge": {"over_the_mean_potential_at_the_oxygen_cores_eV": 122.32, "elements'_shares": {"O": 0.99}}, "conduction_edge": {"over_the_mean_potential_at_the_oxygen_cores_eV": 124.89, "elements'_shares": {"Ti": 0.92, "O": 0.07}}}, "changes": {"from": "perovskite BaTiO₃, stress-free", "1000 over the mean static permittivity": {"r²SCAN+rVV10": -2.1, "PBEsol": -0.1, "LDA": 6.5, "methods_agree_on_the_sign": "no"}, "the permittivity between fields of ±1 MV/cm along the most polarisable axis": {"r²SCAN+rVV10": 23.5, "PBEsol": 18.2, "LDA": -130.0, "methods_agree_on_the_sign": "no"}, "the gap, in eV": {"r²SCAN+rVV10": -0.17, "PBEsol": -0.13, "LDA": -0.04, "HSE06": -0.15, "dielectric-dependent hybrid": -0.06, "methods_agree_on_the_sign": "yes"}}, "r²SCAN+rVV10_structure": {"cell_A": [[7.907, 0.01, 0.0], [0.01, 8.085, 0.014], [0.0, 0.014, 8.048]], "fractional_positions": {"Ba": "0.9962 0.9894 0.9970; 0.9984 0.9901 0.4904; 0.0022 0.4961 0.4907; 0.4998 0.9924 0.9998; 0.4988 0.9891 0.4890; 0.5000 0.4951 0.9951; 0.4984 0.4998 0.4939", "Ti": "0.2362 0.2415 0.2274; 0.2374 0.2346 0.7387; 0.2439 0.7294 0.2286; 0.2555 0.7594 0.7386; 0.7442 0.2389 0.2583; 0.7424 0.2369 0.7351; 0.7533 0.7272 0.2314; 0.7640 0.7263 0.7426", "O": "0.2507 0.2420 0.0003; 0.0028 0.2497 0.2558; 0.2506 0.0098 0.2517; 0.2576 0.2538 0.5123; 0.0041 0.2415 0.7426; 0.2529 0.9974 0.7479; 0.2518 0.7544 0.0033; 0.0002 0.7538 0.2540; 0.2550 0.5027 0.2495; 0.2487 0.7438 0.5101; 0.9982 0.7561 0.7492; 0.2305 0.4993 0.7685; 0.7722 0.2688 0.9980; 0.5091 0.2524 0.2425; 0.7512 0.0119 0.2434; 0.7487 0.2484 0.4976; 0.5061 0.2547 0.7551; 0.7460 0.0120 0.7532; 0.7449 0.7499 0.0023; 0.5004 0.7501 0.2503; 0.7479 0.5036 0.2545; 0.7495 0.7517 0.5082; 0.4917 0.7431 0.7516; 0.7528 0.5015 0.7422", "H": "0.1420 0.5026 0.8520; 0.8635 0.3488 0.9973"}}, "notes_on_the_results": {"doubts": ["In the LDA a field of 1 MV/cm seems to switch the cell to another polarisation or form, which may even lie slightly lower, so the permittivity between the fields includes that jump, and may not be reversible.", "In r²SCAN+rVV10, PBEsol and the LDA the cell is polar, so its permittivity may be a frozen ferroelectric's, and far from that at room temperature."]}, "run_times": ["a search with the learned potential PET-MAD (41 atoms): 329 s on 16 vCPUs (Intel Xeon).", "a search with the learned potential PET-MAD (41 atoms): 420 s on 32 vCPUs (Intel Xeon).", "PBEsol relaxation in VASP, 10 runs (41 atoms): 251 to 1,238 s each on 32 vCPUs (AMD EPYC, Intel Xeon).", "PBEsol forces on displaced atoms in VASP, 15 runs (41 atoms): 1,364 to 2,454 s each on 32 vCPUs (AMD EPYC, Intel Xeon).", "r²SCAN+rVV10 relaxation in VASP, 2 runs (41 atoms): 1,197 to 1,600 s each on 32 vCPUs (AMD EPYC, Intel Xeon).", "PBEsol permittivity and Born charges by perturbation theory in VASP, 2 runs (41 atoms): 1,767 to 2,406 s each on 32 vCPUs (AMD EPYC).", "r²SCAN+rVV10 forces on displaced atoms in VASP, 8 runs (41 atoms): 1,146 to 1,809 s each on 32 vCPUs (AMD EPYC, Intel Xeon).", "r²SCAN+rVV10 relaxation under constant forces in VASP, 4 runs (41 atoms): 1,723 to 2,715 s each on 32 vCPUs (AMD EPYC, Intel Xeon).", "PBEsol relaxation under constant forces in VASP, 2 runs (41 atoms): 523 to 778 s each on 32 vCPUs (AMD EPYC, Intel Xeon).", "LDA relaxation in VASP (41 atoms): 483 s on 32 vCPUs (AMD EPYC).", "LDA forces on displaced atoms in VASP, 6 runs (41 atoms): 360 to 2,138 s each on 32 vCPUs (AMD EPYC, Intel Xeon).", "LDA permittivity and Born charges by perturbation theory in VASP (41 atoms): 1,946 s on 32 vCPUs (AMD EPYC).", "LDA relaxation under constant forces in VASP, 2 runs (41 atoms): 484 to 1,127 s each on 32 vCPUs (AMD EPYC).", "r²SCAN+rVV10 levels on a fine mesh in VASP (41 atoms): 831 s on 32 vCPUs (Intel Xeon).", "PBEsol levels on a fine mesh in VASP, 2 runs (41 atoms): 418 to 839 s each on 32 vCPUs (AMD EPYC, Intel Xeon).", "LDA levels on a fine mesh in VASP (41 atoms): 427 s on 32 vCPUs (AMD EPYC).", "HSE06 single point in VASP (41 atoms): 841 s on 32 vCPUs (Intel Xeon).", "dielectric-dependent hybrid single point in VASP (41 atoms): 743 s on 32 vCPUs (Intel Xeon)."]}